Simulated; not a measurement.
{"formula": "Ba(N3)2", "space_group": "P2_1/m", "property": "formation and cohesive energy", "units": {"formation energy": "eV per atom", "cohesive energy": "eV per atom"}, "notes": ["The measured volume is a single paper's, mostly at room temperature, and other papers' can differ from it by 1 or 2%.", "These energies are for 0 K, without zero-point motion, and without spin–orbit coupling unless their method names it.", "The starting structure is a measured one from the Crystallography Open Database, with 14 atoms in the primitive cell.", "A method without structure_from relaxed the crystal itself. Its time sums all of its runs on this crystal, with any search of magnetic orders. A method with structure_from starts from that ground state, whose runs its time leaves out, and so does one with relaxed_again_from, which then relaxes the crystal by its own method. Runs on elements and free atoms, which many crystals share, are mostly left out too. Machines differ, so like runs' times can differ severalfold. K-points are counted before symmetry."], "calculated": {"the local density approximation": [{"method": "LDA", "program": "dft", "notes": ["Its PAW files were made for PBE, and in tests two programs' LDA formation energies typically differed by 0.01 eV per atom, and by 0.02 in oxides."], "values": {"formation energy": -0.471}, "volume_above_measured_percent": -7.9, "vCPU_hours": 0.057, "longest_run": "LDA relaxation (14 atoms, 48 k-points, 9 steps): 17 s on 4 vCPUs (AMD EPYC)"}], "GGAs": [{"method": "BLYP", "program": "dft", "values": {"formation energy": -0.078}, "volume_above_measured_percent": 8.5, "vCPU_hours": 0.11, "longest_run": "BLYP relaxation (14 atoms, 48 k-points, 11 steps): 54 s on 4 vCPUs (Intel Xeon)"}, {"method": "PBE", "program": "dft", "values": {"formation energy": -0.161}, "volume_above_measured_percent": 3.8, "vCPU_hours": 0.13, "longest_run": "PBE relaxation (14 atoms, 48 k-points, 10 steps): 44 s on 4 vCPUs (Intel Xeon)"}, {"method": "PBEsol", "program": "dft", "values": {"formation energy": -0.27}, "volume_above_measured_percent": -2.5, "vCPU_hours": 0.097, "longest_run": "PBEsol relaxation (14 atoms, 48 k-points, 9 steps): 39 s on 4 vCPUs (Intel Xeon)"}, {"method": "revPBE", "program": "dft", "values": {"formation energy": -0.038}, "volume_above_measured_percent": 10.0, "vCPU_hours": 0.1, "longest_run": "revPBE relaxation (14 atoms, 48 k-points, 11 steps): 53 s on 4 vCPUs (Intel Xeon)"}, {"method": "RPBE", "program": "dft", "values": {"formation energy": -0.04}, "volume_above_measured_percent": 11.8, "vCPU_hours": 0.11, "longest_run": "RPBE relaxation (14 atoms, 48 k-points, 12 steps): 57 s on 4 vCPUs (Intel Xeon)"}], "GGAs with dispersion forces": [{"method": "PBE+D3", "program": "dft", "values": {"formation energy": -0.245}, "volume_above_measured_percent": 0.7, "vCPU_hours": 0.076, "longest_run": "PBE+D3 relaxation (14 atoms, 48 k-points, 7 steps): 30 s on 4 vCPUs (Intel Xeon)"}, {"method": "revPBE+D3", "program": "dft", "values": {"formation energy": -0.194}, "volume_above_measured_percent": 3.3, "vCPU_hours": 0.088, "longest_run": "revPBE+D3 relaxation (14 atoms, 48 k-points, 9 steps): 39 s on 4 vCPUs (Intel Xeon)"}], "meta-GGAs": [{"method": "r²SCAN", "program": "dft", "values": {"formation energy": -0.235, "cohesive energy": 4.63}, "volume_above_measured_percent": 0.2, "vCPU_hours": 0.16, "longest_run": "r²SCAN single point (14 atoms, 48 k-points, spin-polarised): 28 s on 4 vCPUs (Intel Xeon)"}, {"method": "r²SCAN+D3", "program": "dft", "values": {"formation energy": -0.278}, "volume_above_measured_percent": -1.1, "vCPU_hours": 0.14, "longest_run": "r²SCAN+D3 single point (14 atoms, 48 k-points, spin-polarised): 30 s on 4 vCPUs (Intel Xeon)"}, {"method": "r²SCAN+D4", "program": "dft", "values": {"formation energy": -0.279}, "volume_above_measured_percent": -1.0, "vCPU_hours": 0.14, "longest_run": "r²SCAN+D4 single point (14 atoms, 48 k-points, spin-polarised): 32 s on 4 vCPUs (Intel Xeon)"}, {"method": "r²SCAN+rVV10", "program": "dft", "values": {"formation energy": -0.292, "cohesive energy": 4.72}, "volume_above_measured_percent": -2.2, "vCPU_hours": 0.23, "longest_run": "r²SCAN+rVV10 single point (14 atoms, 48 k-points, spin-polarised): 40 s on 4 vCPUs (Intel Xeon)"}], "hybrid functionals": [{"method": "B3LYP", "program": "dft", "values": {"formation energy": -0.071}, "volume_above_measured_percent": 5.2, "vCPU_hours": 0.97, "longest_run": "B3LYP relaxation (14 atoms, 18 k-points, 8 steps): 2.4 min on 16 vCPUs (AMD EPYC)"}, {"method": "HSE06", "program": "dft", "values": {"formation energy": -0.104}, "volume_above_measured_percent": 1.7, "vCPU_hours": 1.0, "longest_run": "HSE06 relaxation (14 atoms, 18 k-points, 6 steps): 2.7 min on 16 vCPUs (AMD EPYC)"}, {"method": "HSE06+D3", "program": "dft", "values": {"formation energy": -0.191}, "volume_above_measured_percent": -1.7, "vCPU_hours": 0.85, "longest_run": "HSE06+D3 relaxation (14 atoms, 18 k-points, 7 steps): 1.7 min on 16 vCPUs (AMD EPYC)"}, {"method": "HSEsol", "program": "dft", "values": {"formation energy": -0.19}, "volume_above_measured_percent": -3.0, "vCPU_hours": 0.84, "longest_run": "HSEsol relaxation (14 atoms, 18 k-points, 6 steps): 1.9 min on 16 vCPUs (AMD EPYC)"}, {"method": "PBE0", "program": "dft", "values": {"formation energy": -0.108}, "volume_above_measured_percent": 1.5, "vCPU_hours": 0.91, "longest_run": "PBE0 relaxation (14 atoms, 18 k-points, 6 steps): 1.9 min on 16 vCPUs (AMD EPYC)"}, {"method": "r²SCAN0", "program": "dft", "values": {"formation energy": -0.164}, "volume_above_measured_percent": -0.8, "vCPU_hours": 1.2, "longest_run": "r²SCAN0 relaxation (14 atoms, 18 k-points, 5 steps): 2.9 min on 16 vCPUs (AMD EPYC)"}, {"method": "r²SCANh", "program": "dft", "values": {"formation energy": -0.206}, "volume_above_measured_percent": -0.2, "vCPU_hours": 0.7, "longest_run": "r²SCANh relaxation (14 atoms, 18 k-points, 5 steps): 83 s on 16 vCPUs (AMD EPYC)"}]}}